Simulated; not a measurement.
{"formula": "Mg2TiIr5B2", "space_group": "P4/mbm", "property": "optical response and colour of a metal", "method": {"name": "r²SCAN", "program": "dft", "known_error": "In our tests on 21 metals, its reflectance near 633 nm missed the measured one by 4 percentage points in the median, but by 19 to 28 in copper, TiN and AuAl₂, and in an earlier test by 38 in VN."}, "notes": ["The spectrum is that of independent particles, without local fields or spin–orbit coupling. The free electrons' damping isn't calculated, but taken as 0.1 eV. The transitions between bands are smeared by 0.1 eV, and their lifetimes, which would smooth peaks and dips, are left out.", "A reflectance is a flat surface's at normal incidence, and the colour is that of its mirror reflection in daylight. They and ε are means over polarisations. The film is free-standing and has that mean ε, and the sunlight is AM1.5G. The sphere is far smaller than the wavelength, and a value for a range is a mean over photon energy.", "The lowest plasmon is taken as the first energy at which ε₁ rises through zero with an ε₂ under 2, or under 5 if that zero is sharp. The strongest peak of energy loss can lie far higher. Over 8 eV ε₁ often grazes zero, so the plasmon can be many eV wide, and another zero could have counted. Its energy hasn't been tested against measurement."], "values": {"unscreened_plasma_energy_of_free_electrons_eV": 3.85, "least_unscreened_plasma_energy_over_polarisations_eV": 3.11, "polarisation_of_plasmon_and_onset": "along c", "lowest_plasmon_eV": 17.7, "interband_onset_eV": null, "reflectance_percent": {"450 nm": 49, "550 nm": 47, "633 nm": 49, "650 nm": 50}, "permittivity_at_633_nm": {"ε1": 8.4, "ε2": 20}, "interband_ε2": {"0.5 eV": 46, "0.75 eV": 20, "1 eV": 8.9, "1.25 eV": 12, "1.5 eV": 19, "2 eV": 19, "3 eV": 20, "5 eV": 10}, "colour_CIELAB": {"L*": 74, "a*": 2, "b*": -1, "C*": 2}, "sunlight_absorbed_by_an_opaque_piece_percent": 49, "daylight_through_a_10_nm_film_percent": 24, "width_of_hyperbolic_range_eV": 0.0, "absorption_of_a_small_sphere_in_water_um2_per_um3": {"400 to 700 nm": 10, "700 to 1350 nm": 5.6}, "mean_interband_ε2_from_800_to_2500_nm": 19}, "structure": {"cell": {"a": 9.458, "c": 2.947}, "sites": [["Mg", "4g", 0.1771, 0.6771, 0], ["Ti", "2a", 0, 0, 0], ["Ir", "2c", 0, 0.5, 0.5], ["Ir", "8j", 0.071, 0.2164, 0.5], ["B", "4g", 0.3763, 0.8763, 0]], "relaxed_in": "r²SCAN", "starting_structure": "a calculated one from the Materials Project"}, "ground_state": {"method": "r²SCAN", "program": "dft", "energy_above_hull_meV_per_atom": 8, "magnetic_order": "none"}, "notes_on_the_results": {"notes": ["The free electrons' plasma energy is 3.85 eV (3.1 across c and 5.0 along c). The plasmon is given for light polarised along c, where the crystal conducts best. That polarisation's ε₁ first rises through zero at 1.04 eV, but with an ε₂ of 8.9 that is too damped to count as a plasmon. The lowest zero that is sharp, or has little loss, is the plasmon at 17.70 eV.", "Up to 8 eV, the mean ε₂ of the transitions between bands has a local peak of 21 at 1.8 eV. For light polarised along c, the ε₂ of the transitions between bands is already over 1 at 0.3 eV, the lowest energy that is looked at, so no onset is given. A clear window, in which it stays under 1 just above the plasmon, is looked for only where the plasmon lies under 5 eV.", "At 633 nm, depending on the polarisation, it reflects 48% across c and 51% along c, a contrast of 3 points.", "Between 0.5 and 5 eV, a small sphere of it in water absorbs with its most prominent peak at 0.98 eV, where its cross-section for each volume is 9.9 μm² per μm³ and ε is −4.1 + 8.3i for the polarisation that absorbs most. By 5 eV that cross-section has risen further, to 50. The sphere's plasmon needs ε₁ near −3.5 and a small ε₂.", "From 4.09 eV to 4.43 eV, ε₁ is negative for one polarisation and positive for another, and that is the widest of several such stretches. But to count as hyperbolic it has to be larger in size than ε₂ in both, and no such range is 0.05 eV wide. Within that stretch it comes nearest at 4.32 eV, where ε is −1.1 + 13i across c and 0.32 + 13i along c."]}, "run_times": {"this_property": ["r²SCAN single point with independent-particle optics (20 atoms, 256 k-points, 143 empty bands): 77 min on 4 vCPUs (AMD EPYC)."]}}